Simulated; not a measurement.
{"formula": "YTiO3", "space_group": "Pnma", "property": "relaxed structure and ground state", "method": {"name": "PBE", "program": "dft", "in_general": "The crystal is relaxed with density functional theory in a plane-wave PAW code, using PBE, a GGA functional, with spin. DFT starts from a learned potential's guess (PET-MAD or PET-OMat) where that lies near the starting structure, and from the starting structure too where the guess goes far. A few collinear magnetic orders are tried wherever a moment survives, and the relaxation keeps the starting symmetry unless such an order lowers it. All this is at 0 K, for perfectly ordered crystals, without zero-point energy, spin–orbit coupling, a Hubbard U or long-range dispersion forces.", "caveats": ["The ground state's runs didn't search the filling of the open d or f shell, so a state of lower energy, perhaps with a gap, may have been missed."]}, "values": {"volume_Å3_per_atom": 11.68, "density_g_per_cm3": 5.26, "formation_energy_eV_per_atom": -3.202, "band_gap_eV": 0.0, "magnetic_order": "ferromagnetic", "net_spin_moment_μB_per_formula_unit": 1.0, "largest_atomic_spin_moment_μB": 0.63}, "structure": {"cell": {"a": 5.703, "b": 7.681, "c": 5.331}, "sites": [["Y", "4c", 0.0716, 0.25, 0.4778], ["Ti", "4a", 0, 0, 0], ["O", "4c", 0.4537, 0.25, 0.6217], ["O", "8d", 0.1976, 0.5582, 0.6904]], "relaxed_in": "PBE", "starting_structure": "a measured one from the Crystallography Open Database", "before_relaxation": {"space_group": "Pnma", "cell": {"a": 5.689, "b": 7.609, "c": 5.335}, "sites": [["Y", "4c", 0.0734, 0.25, 0.4789], ["Ti", "4a", 0, 0, 0], ["O", "4c", 0.4575, 0.25, 0.6209], ["O", "8d", 0.1906, 0.5582, 0.6903]]}}, "measured": ["Measured at 293 K: a = 5.689 Å, b = 7.609 Å and c = 5.335 Å (Hester et al., Acta Crystallographica B, 1997; COD 2101923). The relaxed volume is 1.1% larger. In the measured cell, the relaxed fractional coordinates put every atom within 0.04 Å of its measured place."], "notes_on_the_results": {"notes": ["Relaxed YTiO₃: space group Pnma, 20 atoms in the primitive cell, 11.68 Å³ per atom, 5.26 g/cm³", "Neighbours: Y has 8 O at 2.24 to 2.72 Å [1 more O at 3.27 Å]. Ti has 6 O (2 at 2.04 and 4 at 2.05 Å) [TiO₆ octahedron, angles 87 to 93°]. O1 has 2 Ti at 2.04 Å and 2 Y at 2.24 and 2.31 Å. O2 has 2 Ti at 2.05 Å (145° apart) and 3 Y (1 at 2.31, 1 at 2.50 and 1 at 2.72 Å). The shortest Y–Ti distance is 3.11 Å, Y–Y 3.75 Å and Ti–Ti 3.84 Å.", "Formation energy: −3.202 eV per atom, from hcp Y (space group P6_3/mmc), hcp Ti (space group P6_3/mmc) and O₂ molecules.", "Magnetism: ferromagnetic, with a net moment of 1.00 μB per formula unit (μ₀M = 0.200 T). The pairs that O bridges at over 140° are Ti–O–Ti at 3.90 Å (145°). The moments within atomic spheres, whose radii are about 0.4 of each atom's shortest bond and so grow with it, are Ti 0.63 μB.", "This is the lowest state found from 18 collinear starts. On the structure relaxed from parallel spins, rougher runs with fewer k-points give the states these energies in meV per Ti, by the share of Ti–Ti pairs that are opposed: parallel, 0; half at 3.84 Å, none at 3.90 Å and none at 5.33 Å, +5.9; all at 3.84 Å, none at 3.90 Å and none at 5.33 Å, +15.1; none at 3.84 Å, 1/4 at 3.90 Å and half at 5.33 Å, +15.3; none at 3.84 Å, all at 3.90 Å and none at 5.33 Å (0.3 μB on Ti), +68. With each relaxed and with the full k-points, the best other state of short period lies 14.0 meV per Ti higher. An order that turns over less often, as with two layers up and two down, or unevenly, as with one spin in four, lies closer to parallel spins, at +5.8 meV per Ti with the full k-points, but isn't counted as the best other state. The list leaves out further states, from +30 up.", "Band gap (PBE): none, as the valence and conduction bands overlap, by at least 0.34 eV. The density of states at the Fermi level, averaged over about 0.1 eV, is 0.28 per eV per atom. Its spin polarisation is 100%, in favour of the majority spin. It is a half-metal: the minority spin has a gap of 3.91 eV, with the Fermi level 3.75 eV above the gap's lower edge."]}, "run_times": {"this_calculation": ["PBE single point, 12 runs: from 5 s (20 atoms, 90 k-points, light settings) to 54 s (40 atoms, 36 k-points, spin-polarised, light settings) on 4 vCPUs (AMD EPYC), summing to 4.2 min.", "PBE single point, 14 runs (spin-polarised): from 7 s (40 atoms, 36 k-points, light settings) to 1.9 min (40 atoms, 196 k-points) on 16 vCPUs, summing to 6.1 min.", "PBE relaxation, 4 runs (spin-polarised): from 42 s (20 atoms, 180 k-points, 5 steps) to 5.1 min (40 atoms, 96 k-points, 9 steps) on 16 vCPUs, summing to 9.1 min.", "PBE single point with band energies, 3 runs (20 atoms, 392 k-points, spin-polarised): from 20 s (bands at 21 k-points) to 70 s (bands at 180 k-points) on 16 vCPUs, summing to 2.0 min.", "Together these used 4.9 vCPU-hours."]}}